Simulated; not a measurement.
{"formula": "EuSnSbO6", "space_group": "P312", "property": "relaxed structure and formation energy", "method": {"name": "r²SCAN", "program": "dft", "known_error": "On oxides and halides in our tests, it missed measured formation enthalpies by 0.07 eV per atom and volumes by 1% on average. Its competing phases and elements may have used any of our builds. Put on one zero, their energies agreed within 0.13 meV per atom in nine of ten, but about one magnetic run in fifty ended in another state."}, "notes": ["A learned potential took the relaxation's first steps, and DFT finished it. No distortion of lower symmetry was looked for, except any that an order of spins or orbitals brings, so the crystal may be unstable against one.", "The values with spin–orbit coupling rest on a further run, with no atom moved and the spins started along c. All the others leave it out.", "The hull is built from a list of measured and predicted phases of these elements, in the same method. Most of those were relaxed by a learned potential and then loosely by DFT, which in a few left the potential's cell as it was.", "Our list of phases has no other structure of this formula, so none was compared.", "r²SCAN puts Eu's filled 4f levels too high, which narrows the gap of a compound of divalent Eu or closes it, and its volume can be 5% too small. It also binds trivalent Eu too weakly, by about 0.6 eV for each Eu atom beyond its usual error, in our test against measurement.", "Beside the open 4f shell of trivalent Ce, Eu or Yb, the gap in r²SCAN usually opens at the 4f levels, and was 4 to 8 times too narrow in our tests on five oxides.", "r²SCAN can choose the wrong magnetic order, or give one to a crystal that really has none."], "caution": "Some of these results are doubtful; see the notes after them.", "values": {"formation_energy_eV_per_atom": -2.148, "energy_above_hull_meV_per_atom": 28, "cohesive_energy_eV_per_atom": 4.93, "band_gap_eV": 0.55, "gap_is_direct": false, "least_direct_gap_eV": 0.64, "density_g_per_cm3": 6.66, "volume_Å3_per_atom": 13.54, "magnetic_order": "ferromagnetic", "kind_of_order_is_decided_in_this_method": false, "net_moment_μB_per_formula_unit": 6.0, "formation_energy_with_spin_orbit_eV_per_atom": -2.148, "band_gap_with_spin_orbit_eV": 0.55, "dimensions_of_bonding": 3, "is_polar": false, "nearest_neighbours_Å": {"Sb–O": 1.99, "Sn–O": 2.07, "Eu–O": 2.37}, "neighbours": {"Eu": "6 O at 2.37 Å [EuO₆ octahedron]", "Sn": "6 O at 2.07 Å [SnO₆ octahedron, angles 80 to 94°]", "Sb": "6 O at 1.99 Å [SbO₆ octahedron, angles 84 to 92°]", "O": "1 Sb at 1.99 Å, 1 Sn at 2.07 Å (Sb–O–Sn 98°) and 1 Eu at 2.37 Å"}, "shortest_distances_of_other_pairs_Å": {"Sn–Sb": 3.07, "Eu–Sn": 3.95, "Eu–Sb": 3.95}, "lowest_mixture_of_other_formulas": [{"formula": "EuSbO4", "space_group": "P2_1/c", "share_of_atoms": 0.667, "formation_energy_eV_per_atom": -2.328, "structure_is_from": "the Materials Project"}, {"formula": "SnO2", "space_group": "P4_2/mnm", "share_of_atoms": 0.333, "formation_energy_eV_per_atom": -1.869, "structure_is_from": "the Materials Project"}], "energy_above_that_mixture_meV_per_atom": 28}, "structure": {"cell": {"a": 5.314, "c": 4.981}, "sites": [["Eu", "1a", 0, 0, 0], ["Sn", "1d", "1/3", "2/3", 0.5], ["Sb", "1f", "2/3", "1/3", 0.5], ["O", "6l", 0.3659, 0.0105, 0.2788]], "relaxed_in": "r²SCAN", "before_relaxation": {"source": "a calculated one, made by putting other elements into a structure from the Materials Project or the Crystallography Open Database and relaxing it with the learned potential PET-OMat", "space_group": "P312", "cell": {"a": 5.397, "c": 5.057}, "sites": [["Eu", "1a", 0, 0, 0], ["Sn", "1d", "1/3", "2/3", 0.5], ["Sb", "1f", "2/3", "1/3", 0.5], ["O", "6l", 0.3671, 0.0106, 0.2786]]}}, "notes_on_the_results": {"notes": ["Through its 6 O, Eu shares corners with 6 Sn and 6 Sb. Through its 6 O, Sn shares edges with 3 Sb, and corners with 6 Eu. Through its 6 O, Sb shares edges with 3 Sn, and corners with 6 Eu.", "The formation energy is relative to distorted bcc Eu (antiferromagnetic in r²SCAN), grey Sn, rhombohedral Sb and O₂ molecules.", "Its Eu has a moment of about 6 μB, which marks it as trivalent, or nearly so. The real trivalent ion has no moment in its ground state, since its orbital moment, which is left out here, cancels its spin. r²SCAN also puts its one empty majority-spin 4f level at or just above the Fermi level, which closes any real gap or makes it far too narrow.", "The magnetic order is undecided, since the lowest states are too close to rank with confidence.", "A distortion to a lower symmetry strains the crystal by up to 0.6% and shifts atoms by up to 0.01 Å, which is averaged out in the structure that is given.", "The band gap is indirect, from a point near k = (0.66, −0.33, 0.34) to a point near k = (0.17, 0.17, 0.28). Both edges of the gap belong to the majority spin. The least direct gap within one spin lies at M. Here k is in the reciprocal axes of the conventional cell."]}, "run_times": {"relaxation_and_ground_state": ["r²SCAN single point, 6 runs (9 atoms, spin-polarised): from 44 s (150 k-points, light settings) to 1.8 min (384 k-points, light settings) on 4 vCPUs (Intel Xeon), summing to 7.3 min.", "r²SCAN single point, 2 runs (spin-polarised): 15 s (18 atoms, 150 k-points, light settings) and 37 s (9 atoms, 10×10×10 k-mesh) on 16 vCPUs (Intel Xeon).", "r²SCAN relaxation (9 atoms, 392 k-points, spin-polarised, 5 steps): 2.2 min on 16 vCPUs (Intel Xeon).", "r²SCAN single point, 12 runs (spin-polarised): from 8 s (18 atoms, 96 k-points, light settings) to 90 s (36 atoms, 96 k-points, light settings) on 16 vCPUs (Intel Xeon), summing to 7.4 min.", "r²SCAN single point, 5 runs (9 atoms, spin-polarised, light settings): from 27 s (144 k-points) to 34 s (150 k-points) on 4 vCPUs (Intel Xeon), summing to 2.6 min.", "r²SCAN relaxation, 4 runs (spin-polarised): from 12 s (9 atoms, 144 k-points, 7 steps) to 44 s (18 atoms, 90 k-points, 6 steps) on 16 vCPUs, summing to 2.0 min.", "r²SCAN single point with band energies, 3 runs (9 atoms, 300 k-points, spin-polarised): from 13 s (bands at 31 k-points) to 60 s (bands at 294 k-points) on 16 vCPUs (Intel Xeon), summing to 1.8 min.", "r²SCAN single point with band energies (9 atoms, 90 k-points, bands at 20 k-points, spin-polarised): 33 s on 4 vCPUs (Intel Xeon).", "r²SCAN+SOC single point with band energies (9 atoms, 90 k-points, bands at 20 k-points): 25 s on 16 vCPUs (Intel Xeon).", "Together these used 4.6 vCPU-hours."]}}